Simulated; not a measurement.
{"formula": "MgAgInSn", "space_group": "Cm", "property": "electric field gradients and quadrupole couplings", "method": {"name": "r²SCAN", "program": "dft", "known_error": "In our tests on 74 crystals, 83 quadrupole couplings of various elements lay typically 10% from the measured ones, and within 25% four times in five, though small ones can be far off."}, "notes": ["The gradients are for atoms at rest. Vzz is the tensor's principal value of largest size. A coupling is the size of eQVzz/h, for the isotope's tabulated quadrupole moment Q (Stone, IAEA, INDC(NDS)-0833, 2021).", "Spin–orbit coupling is left out, which can move the gradients at and beside In and Sn. In our tests it moved some heavy elements' by next to nothing, and Bi's in Bi₂Se₃ by over half.", "The remaining notes are on the crystal's structure and ground state.", "r²SCAN puts grey tin, the reference for Sn, about 0.1 eV per atom too far below white tin, the metal (against the real difference in Mehl et al., arXiv:2010.07168). So a metal's formation energy can be about 0.1 eV too high for each Sn atom, as our fit to measured intermetallics also finds, with a wide scatter. That changes its energy above the hull only where elemental Sn is a competing phase."], "caution": "Some of these results are doubtful; see the notes after them.", "values": {"sites": {"Mg": {"Vzz_1e21_V_per_m2": -0.67, "asymmetry": 0.18, "isotope": "25Mg", "quadrupole_coupling_size_MHz": 3.2, "highest_NQR_line_MHz": 0.955}, "Ag": {"Vzz_1e21_V_per_m2": -2.05, "asymmetry": 0.26}, "In": {"Vzz_1e21_V_per_m2": -8.24, "asymmetry": 0.18, "Vzz_axis": "towards a neighbouring Ag", "isotope": "115In", "quadrupole_coupling_size_MHz": 154, "highest_NQR_line_MHz": 25.6}, "Sn": {"Vzz_1e21_V_per_m2": 7.33, "asymmetry": 0.62}}}, "structure": {"cell": {"a": 8.998, "b": 4.422, "c": 5.999, "beta": 126.28}, "sites": [["Mg", "2a", 0, 0, 0], ["Ag", "2a", 0.3892, 0, 0.2126], ["In", "2a", 0.1692, 0, 0.6438], ["Sn", "2a", 0.7622, 0, 0.3808]], "relaxed_in": "r²SCAN", "starting_structure": "a calculated one from the Alexandria database"}, "ground_state": {"method": "r²SCAN", "program": "dft", "energy_above_hull_meV_per_atom": 92, "magnetic_order": "none"}, "notes_on_the_results": {"notes": ["By Löwdin's projections, In's p orbital along the axis of Vzz holds 0.94 electrons, and the two across it 0.68 each on average. These counts move charge from anions to cations, so they compare only between sites with like neighbours, and to about 0.03 electron. In our tests such counts followed large changes of a gradient, but not always those of about 10%.", "At Mg, Ag and Sn, a coarser mesh of k-points may change the gradient by up to a quarter, or by 0.04 × 10²¹ V/m² where it is small.", "The remaining notes are on the crystal's structure and ground state.", "The crystal's relaxation moved far from the starting structure."]}, "run_times": {"this_property": ["r²SCAN single point with electric field gradients, 2 runs (4 atoms): 28 s (4,356 k-points) and 51 s (10,816 k-points) on 16 vCPUs.", "r²SCAN single point (4 atoms, 2,376 k-points): 40 s on 16 vCPUs (Intel Xeon).", "Together these used 32 vCPU-minutes."]}}